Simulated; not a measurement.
{"material": "amorphous Ge₂₅As₁₄Te₃₃Se₂₈", "nominal_atomic_percent": {"As": 14.0, "Ge": 25.0, "Se": 28.0, "Te": 33.0}, "how_its_cells_were_made": "A learned potential (a NEP) cooled 6 melts of about 100 atoms (starting temperature 1200 K) at 0.7 K/ps, under 0.3 GPa, and another, PET-MAD, annealed them. VASP, in r²SCAN+rVV10 without spin, then relaxed each glass's atoms and volume at 0 K. The melts were cooled under a load, which was chosen to bring six trial glasses near their measured densities. So fast a quench leaves more disorder than a real glass has, and the composition may really crystallise or unmix.", "cells": 6, "density": {"method": "The volume that VASP's r²SCAN+rVV10 gave after the learned potential's quench.", "known_error": "It was about 4% under the measured density in 32 chalcogenide glasses and films.", "g_per_cm3": 4.82}, "thermal_conductivity": {"method": "Calculated by the harmonic theory of Allen and Feldman, in r²SCAN+rVV10 without spin, by our plane-wave PAW DFT code. That relaxed each cell's atoms again at its volume, to 0.003 eV/Å, and found its force constants by perturbation theory, at 300 eV and Γ. They were interpolated to 4×4×4 wavevectors, with the long-ranged forces of the Born charges. A mode's diffusivity sums its couplings to the others by the heat flux, and we gave that sum's delta function a Gaussian's standard deviation of 0.34 to 0.36 meV, which is four spacings of the lower half of the modes. The modes have Bose–Einstein statistics, and the structure is frozen at every temperature. Anharmonicity, the long free paths of sound waves, any electrons' heat and a film's interfaces are left out.", "known_error": "It usually reads low, and it failed its check on changes. For about 35 chalcogenide glasses and films at room temperature, it gave a median of about 0.75 of the measured value, and 0.6 to 1.15 for eight in ten. Most bulk selenides read about 0.7, as did Ge₂Sb₂Te₅, the best-measured film, while one laboratory's films and two Te-rich glasses mostly read high. It followed the changes among bulk Ge–Ga–Se glasses, but among like tellurides it did worse than assuming none. Other temperatures are unchecked, and many such glasses soften or crystallise below 600 K.", "numerical_tests": "In tests on about ten chalcogenide cells, another k-point moved the value at 300 K by up to 4%, and the recommended 500 eV by about 1% at most. Leaving out the Born charges' forces lowered it by 2 to 6%. VASP's force constants, with our own sum, gave 7% more in one cell. Twice the atoms moved GeSe₂'s by −1 ± 3%.", "cautions": ["Some of these results are doubtful; see the notes after them."], "at_300_k_w_per_m_k": 0.132, "its_standard_error_over_the_cells": 0.003, "by_cell_at_300_k_w_per_m_k": {"1": 0.126, "2": 0.136, "3": 0.138, "4": 0.136, "5": 0.137, "6": 0.12}, "thermal_diffusivity_at_300_k_mm2_per_s": 0.107, "by_temperature_w_per_m_k": {"100 K": 0.122, "150 K": 0.128, "200 K": 0.13, "250 K": 0.132, "300 K": 0.132, "400 K": 0.133, "500 K": 0.133, "600 K": 0.133}, "notes_on_the_results": {"cautions": ["In cell 4, some interpolated modes away from Γ are imaginary, and are left out."]}}, "minimum_thermal_conductivity": {"method": "Cahill and Pohl's formula, for comparison, with the speeds of sound from Voigt's averages of VASP's r²SCAN+rVV10 elastic constants. For those a learned potential proposed how the ions follow a strain.", "known_error": "It reads high. For about 35 chalcogenides, the value at 300 K was a median 1.3 times the measured one, and 1.1 to 2.1 for eight in ten. Such cells' Young's moduli average about 14% under the measured ones, so the speeds are probably a little low.", "longitudinal_and_transverse_speeds_km_per_s": [2.19, 1.18], "at_300_k_w_per_m_k": 0.25, "at_high_temperature_w_per_m_k": 0.25}, "thermodynamics": {"method": "Our harmonic sums over the same r²SCAN+rVV10 modes of our DFT code, at constant volume.", "known_error": "They weren't checked against measurements. They leave out anharmonicity, expansion, the glass transition and the configurational entropy.", "heat_capacity_j_per_g_k": {"100 K": 0.195, "150 K": 0.228, "200 K": 0.244, "250 K": 0.252, "300 K": 0.257, "400 K": 0.262, "500 K": 0.264, "600 K": 0.265}, "vibrational_entropy_at_300_k_j_per_k_and_mole_of_atoms": 43.4, "zero_point_energy_mev_per_atom": 24.4}, "vibrations": {"method": "Our sums over the same harmonic r²SCAN+rVV10 modes and Allen–Feldman diffusivities of our DFT code, with the cells pooled. A participation ratio is 1 where all atoms share a mode's energy equally.", "known_error": "They weren't checked against measurements. In four cells of various glasses, VASP's wavenumbers agreed within about 5 cm⁻¹ (root mean square). So small a cell describes the lowest band poorly, and overstates a localised mode's participation ratio.", "columns": ["per cent of the modes", "their mean diffusivity in mm²/s", "per cent of the conductivity at 300 K", "their mean participation ratio at Γ", "per cent of the infrared intensity at Γ, by the Born charges of every cell"], "by_wavenumber_per_cm": {"0 to 20": [2.9, 0.45, 12.7, 0.36, 0.3], "20 to 40": [9.6, 0.274, 25.8, 0.42, 1.5], "40 to 60": [12.4, 0.193, 23.2, 0.43, 3.1], "60 to 80": [12.6, 0.142, 17.3, 0.45, 4.0], "80 to 100": [10.3, 0.1, 9.9, 0.38, 4.1], "100 to 120": [6.5, 0.055, 3.4, 0.28, 4.2], "120 to 140": [3.8, 0.026, 1.0, 0.14, 4.6], "140 to 160": [4.6, 0.017, 0.7, 0.12, 4.7], "160 to 180": [5.7, 0.02, 1.1, 0.12, 7.8], "180 to 200": [5.3, 0.018, 0.9, 0.1, 7.7], "200 to 220": [5.4, 0.018, 0.9, 0.09, 10.8], "220 to 240": [6.0, 0.022, 1.1, 0.11, 15.4], "240 to 260": [6.5, 0.021, 1.2, 0.11, 16.3], "260 to 280": [4.6, 0.016, 0.6, 0.1, 9.1], "280 to 300": [3.2, 0.01, 0.3, 0.06, 5.2], "300 to 320": [0.6, 0.005, 0.0, 0.04, 1.2]}}, "dielectric_response": {"method": "Perturbation theory in r²SCAN+rVV10 by our DFT code, on one shifted k-point, with the ions' part from the harmonic modes at Γ. One soft mode can dominate that part in a cell, so these are medians over every cell.", "known_error": "These weren't checked against measurements, and defect levels in a quenched cell's gap can inflate them. In 99 chalcogenide cells the electronic constant was a median 6% above that of a method in VASP, and the static one 9%. In cells 1, 2, 4, 5 and 6, the program warned that the k-points may be too few for this response.", "electronic_dielectric_constant": 10.7, "static_dielectric_constant": 16.5, "mean_born_charges_e": {"As": 0.94, "Ge": 2.23, "Se": -1.55, "Te": -0.77}}, "run_times": ["r²SCAN+rVV10 relaxation, perturbation theory with a field and Allen–Feldman sums in our DFT code, 6 runs (100 atoms): 1,103 to 2,680 s each on 16 vCPUs (AMD EPYC)."]}